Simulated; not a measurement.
{"formula": "Co4CuGa5", "space_group": "P4/mmm", "property": "relaxed structure and formation energy", "method": {"name": "r²SCAN", "program": "dft", "known_error": "On magnetic metals in our tests, it missed measured formation enthalpies by 0.08 eV per atom and volumes by 2% on average. Its competing phases and elements may have used any of our builds. Put on one zero, their energies agreed within 0.13 meV per atom in nine of ten, but about one magnetic run in fifty ended in another state."}, "notes": ["A learned potential took the relaxation's first steps, and DFT finished it. No distortion of lower symmetry was looked for, except any that an order of spins or orbitals brings, so the crystal may be unstable against one.", "The hull is built from a list of measured and predicted phases of these elements, in the same method. Most of those were relaxed by a learned potential and then loosely by DFT, which in a few left the potential's cell as it was.", "In our tests the cohesive energies of 22 transition metals missed by 0.4 eV per atom on average, and a compound carries its elements' errors in proportion.", "The states at the Fermi level are averaged over about 0.1 eV.", "A label such as Co1 counts that element's sites, in the structure's order.", "The formation energy is relative to ferromagnetic fcc Co (lower in r²SCAN than its usual form), fcc Cu and α-Ga.", "Our list of phases has no other structure of this formula, so none was compared.", "r²SCAN puts the magnetic metals Cr, Fe and Co too low in energy beside many of their compounds, so one that has been made can seem unstable, most of all where that element is among its competing phases. In our tests, the formation energies of CoSb, Co₂P, Zr₂Co, HfCo₂, FeGe, FeSi and Cr₃Si lay about 0.1 to 0.2 eV per atom above measured ones, but those of Pt's alloys with Cr or Fe (CrPt₃, FePt, FePt₃ and Fe₃Pt) lay about as far below.", "r²SCAN can give a metal moments that are too large, or that the real one lacks, and can choose the wrong order."], "structure": {"cell": {"a": 2.876, "c": 14.44}, "sites": [["Co", "2g", 0, 0, 0.2066], ["Co", "2g", 0, 0, 0.4029], ["Cu", "1a", 0, 0, 0], ["Ga", "1d", 0.5, 0.5, 0.5], ["Ga", "2h", 0.5, 0.5, 0.11], ["Ga", "2h", 0.5, 0.5, 0.3048]], "relaxed_in": "r²SCAN", "before_relaxation": {"source": "a calculated one from the Alexandria database", "space_group": "P4/mmm", "cell": {"a": 2.888, "c": 14.8}, "sites": [["Co", "2g", 0, 0, 0.2073], ["Co", "2g", 0, 0, 0.403], ["Cu", "1a", 0, 0, 0], ["Ga", "1d", 0.5, 0.5, 0.5], ["Ga", "2h", 0.5, 0.5, 0.1103], ["Ga", "2h", 0.5, 0.5, 0.3047]]}}, "values": {"formation_energy_eV_per_atom": -0.148, "energy_above_hull_meV_per_atom": 35, "cohesive_energy_eV_per_atom": 3.85, "band_gap_eV": 0.0, "states_at_fermi_level_per_eV_per_atom": 0.31, "unenhanced_sommerfeld_coefficient_mJ_per_K2_per_mol_of_atoms": 0.73, "density_g_per_cm3": 9.0, "volume_Å3_per_atom": 11.95, "magnetic_order": "antiferromagnetic", "kind_of_order_is_decided_in_this_method": true, "net_moment_μB_per_formula_unit": 0.0, "dimensions_of_bonding": 3, "is_polar": false, "nearest_neighbours_Å": {"Co–Ga": 2.47, "Cu–Ga": 2.58}, "neighbours": {"Co1": "8 Ga (4 at 2.47 and 4 at 2.48 Å), 5 Co (1 at 2.83 and 4 at 2.88 Å) and 1 Cu at 2.98 Å", "Co2": "8 Ga (4 at 2.47 and 4 at 2.48 Å) and 6 Co (1 at 2.81, 1 at 2.83 and 4 at 2.88 Å)", "Cu": "8 Ga at 2.58 Å, 4 Cu at 2.88 Å and 2 Co at 2.98 Å", "Ga1": "8 Co at 2.47 Å and 6 Ga (2 at 2.82 and 4 at 2.88 Å)", "Ga2": "4 Co at 2.47 Å, 4 Cu at 2.58 Å and 5 Ga (1 at 2.81 and 4 at 2.88 Å)", "Ga3": "8 Co at 2.48 Å and 6 Ga (1 at 2.81, 1 at 2.82 and 4 at 2.88 Å)"}, "lowest_mixture_of_other_formulas": [{"formula": "CoGa", "space_group": "Pm-3m", "share_of_atoms": 0.729, "formation_energy_eV_per_atom": -0.189, "structure_is_from": "the Materials Project"}, {"formula": "CoCuGa3", "space_group": "P3m1", "share_of_atoms": 0.179, "formation_energy_eV_per_atom": -0.192, "structure_is_from": "our own calculations"}, {"formula": "Cu9Ga4", "space_group": "P-43m", "share_of_atoms": 0.093, "formation_energy_eV_per_atom": -0.118, "structure_is_from": "the Materials Project"}], "energy_above_that_mixture_meV_per_atom": 35}, "notes_on_the_results": {"notes": ["The relaxed crystal is itself among the listed phases, one from Alexandria."]}, "run_times": {"relaxation_and_ground_state": ["The learned potential PET-OMat, first guess at the structure, which DFT may not use (10 atoms): 9 s on 4 vCPUs (AMD EPYC).", "r²SCAN single point, 14 runs: from 6 s (10 atoms, 288 k-points, light settings) to 47 s (20 atoms, 144 k-points, spin-polarised, light settings) on 4 vCPUs (AMD EPYC), summing to 4.6 min.", "r²SCAN single point, 12 runs (spin-polarised): from 12 s (10 atoms, 784 k-points) to 44 s (20 atoms, 392 k-points) on 16 vCPUs (AMD EPYC), summing to 3.6 min.", "r²SCAN relaxation, 6 runs (spin-polarised): from 11 s (10 atoms, 324 k-points, 6 steps) to 66 s (20 atoms, 392 k-points, 5 steps) on 16 vCPUs (AMD EPYC), summing to 3.2 min.", "r²SCAN single point, 5 runs (20 atoms, 144 k-points, spin-polarised, light settings): 32 s to 2.5 min each on 4 vCPUs (AMD EPYC), summing to 6.7 min.", "r²SCAN single point with band energies (10 atoms, 784 k-points, bands at 198 k-points, spin-polarised): 30 s on 16 vCPUs (AMD EPYC).", "Together these used 2.7 vCPU-hours."]}}